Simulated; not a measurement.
{"material": "amorphous SiO₂/largely crystalline HfO₂ with an oxide layer of Cs", "family": "dipole layers between amorphous silica and largely crystalline hafnia", "design": {"dopant": "Cs", "codopant": null, "share": 50}, "added_cations_1e14_per_cm2": {"Cs": 7.26}, "method": "Learned potentials made this structure. NEP89 quenched the two films, and PET-MAD relaxed them, and then, with every mass set to 25 u, melted the middle of the stack at 5000 K, held it at 3200 K for 4.5 ps, cooled it to 1400 K in 9 ps and then to 100 K, and relaxed it. r²SCAN at 500 eV (PAW, Γ point, dipole correction) then relaxed it for up to 12 steps, towards 0.12 eV/Å. Atoms tagged 0 stayed where the potentials put them, and those tagged 2 moved as one body. The undoped stacks' and crystalline oxides' values were calculated beforehand in the DFT code, with the same PAW files. A threshold shift is the vacuum step of a blank, which is the same stack with a layer of HfO₂, less this stack's.", "check_against_measurements": "This method missed its check: for six elements, differences between mean shifts were 0.32 V off, where 0.25 was allowed and predicting no change gives 0.44. That supports a large change's direction, and not its size. The other quantities are unchecked. No measured shift was compared for Cs.", "limits": "There is no silicon channel, gate metal or fixed charge, and the layer was put at the interface by hand. The potentials have no explicit long-range electrostatics. PET-MAD's energies favour large dipoles more than r²SCAN's do, so it probably exaggerates differences between layers. The slab's free faces can set its gap. The melt's height is fixed by an assumed volume for each oxide, which the added thickness mostly repeats.", "note": "This is one small glass. Its step scatters from glass to glass by 0.6 to 1.2 V, depending on the layer, so only the mean of many is a prediction. A state's shares are as the DFT code divides it among the atoms, and another division would give other shares.", "zero_of_the_shifts": "The blank only adds HfO₂ to HfO₂, which should shift nothing, yet its vacuum step lies 0.26 ± 0.05 V from that of the stack with no layer, for an unknown cause. So the zero of these shifts is unsure by about that much, and those from the blank were mostly more negative than the measured ones.", "threshold_shift_of_all_cells_V": {"mean": -2.41, "standard_error": 0.131, "cells": 118, "mean_from_the_stack_with_no_layer": -2.133}, "left_out_of_the_mean_because": "the gap was under 0.2 eV", "r2SCAN": {"vacuum_step_hafnia_less_silica_eV": 4.079, "slab_gap_eV": 0.049, "highest_filled_state_shares": {"O": 0.95, "Si": 0.0, "Hf": 0.04, "Cs": 0.0}, "lowest_empty_state_shares": {"O": 0.65, "Si": 0.33, "Hf": 0.0, "Cs": 0.02}, "threshold_shift_V": -5.901, "largest_force_left_eV_per_angstrom": 0.423, "dopants": {"Cs": {"effective_coordination_number": 5.45, "oxygen_bond_angstrom": 3.066, "share_of_its_oxygens_on_Si": 0.43, "share_of_its_oxygens_on_Hf": 0.57}}, "Si_O_Si_bridges": 47, "oxygens_on_one_Si": 2, "O_O_bonds": 0}, "structure_from_the_learned_potentials": {"cell_angstrom": [10.5, 10.5, 30.0], "elements": "O O Si O O O O O O Si Si Si Si O O Si O Si O O O Si Si O O Si O O Si O O O O Si O Si Si O O Si O O O O O O O O Si O O O Si O O O O Si Si Si Si O Si Si O O O O O Si O O Hf O O Hf O Hf Hf O O O Hf Hf O O Hf O Hf O Hf O O O Hf O Hf O O O O O Hf O O O O O O O O O O O O O O O O Hf O O Hf Hf O O O Hf O O Hf Hf O O O Hf O O Hf Hf O Hf Hf Hf O O Cs O Cs Cs Cs Cs O Cs Cs Cs", "tags": "110010010100100011101110111010101001111001101001011001010110000100111010212121212121211122222212111112212222111211112111111211222211222212212122111111111111", "positions_angstrom": [[8.902, 2.916, 14.909], [4.58, 8.676, 9.611], [0.344, 5.976, 5.937], [9.718, 9.804, 5.125], [6.341, 3.847, 10.58], [4.152, 6.838, 7.624], [7.251, 0.693, 5.01], [9.744, 2.62, 12.377], [0.529, 8.757, 7.244], [8.033, 0.538, 10.641], [0.458, 9.596, 8.616], [3.5, 6.407, 6.197], [6.666, 5.426, 10.211], [6.832, 5.11, 6.487], [0.654, 3.058, 7.668], [5.507, 4.121, 6.355], [7.203, 10.318, 9.47], [9.952, 8.813, 11.179], [9.877, 7.211, 11.596], [6.113, 8.684, 7.629], [4.969, 1.375, 9.651], [4.265, 2.586, 8.768], [9.196, 5.694, 11.679], [4.323, 5.068, 5.74], [0.882, 9.365, 11.764], [2.336, 9.43, 10.964], [4.838, 2.282, 12.244], [5.189, 3.599, 7.863], [1.351, 2.001, 8.607], [5.562, 2.706, 5.483], [7.652, 5.992, 11.37], [8.28, 10.356, 7.213], [9.799, 4.517, 10.644], [6.818, 10.139, 7.896], [4.544, 0.043, 5.093], [4.012, 1.715, 10.958], [6.367, 2.788, 11.845], [5.698, 8.373, 12.184], [9.833, 8.949, 9.559], [5.759, 1.071, 5.647], [3.595, 9.379, 7.244], [5.296, 6.334, 10.389], [7.197, 3.518, 13.008], [9.48, 6.137, 6.866], [3.529, 3.137, 10.192], [8.721, 3.647, 7.217], [3.735, 7.748, 5.235], [1.868, 9.285, 9.426], [0.486, 8.895, 5.61], [0.967, 2.483, 10.146], [9.304, 5.058, 13.17], [1.92, 6.02, 6.414], [4.563, 8.34, 8.048], [9.028, 1.731, 10.066], [1.916, 9.595, 5.165], [2.902, 1.97, 8.09], [0.292, 7.362, 5.04], [4.831, 7.856, 11.012], [9.997, 2.841, 10.793], [8.717, 0.44, 5.742], [3.476, 9.358, 5.615], [0.119, 4.393, 5.458], [10.071, 3.192, 6.452], [8.8, 3.462, 13.47], [9.642, 1.796, 5.74], [0.574, 0.648, 8.24], [3.174, 8.112, 11.476], [3.048, 0.414, 11.281], [7.062, 1.342, 11.629], [8.234, 5.179, 7.354], [7.584, 5.534, 8.846], [5.866, 0.78, 7.243], [6.68, 5.951, 23.464], [6.841, 7.855, 16.879], [4.932, 7.065, 23.173], [5.514, 9.056, 17.875], [6.679, 4.578, 24.936], [3.887, 6.749, 19.718], [1.433, 3.288, 24.564], [1.84, 6.158, 19.189], [3.182, 4.579, 24.934], [6.606, 0.389, 21.226], [8.432, 8.538, 24.56], [3.175, 0.648, 17.674], [1.434, 9.793, 22.977], [5.51, 8.151, 19.791], [8.396, 6.58, 20.771], [10.241, 6.144, 21.369], [3.18, 5.951, 23.461], [3.181, 9.828, 24.936], [10.181, 0.705, 23.46], [10.181, 4.581, 24.936], [3.182, 2.138, 24.99], [6.682, 7.388, 24.988], [1.55, 9.859, 20.733], [1.433, 4.542, 22.98], [8.464, 8.089, 18.084], [10.065, 8.091, 16.935], [8.381, 6.259, 18.825], [3.716, 7.92, 17.909], [4.595, 0.14, 19.064], [8.43, 4.543, 22.981], [8.432, 3.287, 24.563], [7.421, 9.878, 18.456], [10.182, 2.14, 24.988], [3.18, 7.387, 24.986], [4.932, 1.816, 23.173], [10.182, 7.391, 24.988], [3.209, 0.503, 21.379], [8.62, 8.501, 20.197], [4.245, 5.168, 18.502], [8.43, 9.792, 22.976], [0.862, 8.681, 19.305], [10.37, 3.567, 20.823], [1.934, 5.963, 16.655], [1.714, 0.758, 19.172], [8.431, 7.067, 23.172], [3.218, 5.741, 21.353], [3.14, 8.498, 20.762], [4.762, 9.759, 20.9], [4.809, 10.382, 16.553], [6.687, 5.975, 21.368], [0.321, 2.299, 19.471], [6.681, 0.702, 23.463], [2.05, 9.718, 16.777], [2.219, 3.512, 19.763], [10.181, 9.831, 24.929], [1.432, 8.538, 24.56], [4.931, 9.789, 22.979], [1.433, 1.819, 23.173], [8.373, 0.007, 20.366], [1.349, 4.956, 20.877], [4.932, 4.54, 22.978], [6.682, 2.138, 24.989], [6.682, 9.829, 24.935], [4.932, 8.535, 24.562], [8.998, 1.441, 19.116], [8.431, 1.819, 23.172], [3.181, 0.702, 23.464], [2.409, 4.34, 17.903], [1.431, 7.068, 23.171], [1.567, 7.852, 17.636], [10.18, 5.953, 23.464], [4.932, 3.287, 24.562], [8.785, 9.88, 11.604], [3.249, 2.559, 17.132], [6.749, 2.177, 17.248], [10.261, 0.397, 21.209], [9.604, 5.209, 16.377], [5.282, 3.268, 20.574], [10.134, 0.682, 16.258], [2.026, 5.718, 9.664], [0.548, 3.32, 17.788], [4.828, 5.835, 15.791], [7.715, 8.336, 14.108], [3.564, 9.572, 14.231]]}, "structure_after_r2SCAN": {"cell_angstrom": [10.5, 10.5, 30.0], "elements": "O O Si O O O O O O Si Si Si Si O O Si O Si O O O Si Si O O Si O O Si O O O O Si O Si Si O O Si O O O O O O O O Si O O O Si O O O O Si Si Si Si O Si Si O O O O O Si O O Hf O O Hf O Hf Hf O O O Hf Hf O O Hf O Hf O Hf O O O Hf O Hf O O O O O Hf O O O O O O O O O O O O O O O O Hf O O Hf Hf O O O Hf O O Hf Hf O O O Hf O O Hf Hf O Hf Hf Hf O O Cs O Cs Cs Cs Cs O Cs Cs Cs", "tags": "110010010100100011101110111010101001111001101001011001010110000100111010212121212121211122222212111112212222111211112111111211222211222212212122111111111111", "positions_angstrom": [[9.213, 3.103, 14.998], [4.561, 8.691, 9.586], [0.344, 5.976, 5.937], [9.718, 9.804, 5.125], [6.405, 3.892, 10.648], [4.152, 6.838, 7.624], [7.251, 0.693, 5.01], [9.843, 2.653, 12.408], [0.529, 8.757, 7.244], [8.054, 0.547, 10.647], [0.458, 9.596, 8.616], [3.5, 6.407, 6.197], [6.7, 5.47, 10.248], [6.832, 5.11, 6.487], [0.654, 3.058, 7.668], [5.507, 4.121, 6.355], [7.222, 10.348, 9.453], [9.972, 8.828, 11.189], [9.956, 7.221, 11.538], [6.113, 8.684, 7.629], [4.99, 1.383, 9.653], [4.272, 2.596, 8.804], [9.247, 5.736, 11.677], [4.323, 5.068, 5.74], [0.899, 9.39, 11.765], [2.366, 9.472, 11.008], [4.922, 2.33, 12.26], [5.189, 3.599, 7.863], [1.35, 2.005, 8.623], [5.562, 2.706, 5.483], [7.713, 6.038, 11.359], [8.28, 10.356, 7.213], [9.814, 4.529, 10.632], [6.818, 10.139, 7.896], [4.544, 0.043, 5.093], [4.083, 1.728, 11.008], [6.465, 2.83, 11.916], [5.903, 8.56, 12.039], [9.84, 8.953, 9.554], [5.759, 1.071, 5.647], [3.595, 9.379, 7.244], [5.34, 6.389, 10.405], [7.364, 3.483, 13.071], [9.48, 6.137, 6.866], [3.576, 3.15, 10.226], [8.721, 3.647, 7.217], [3.735, 7.748, 5.235], [1.873, 9.316, 9.454], [0.486, 8.895, 5.61], [0.984, 2.506, 10.145], [9.431, 5.122, 13.152], [1.92, 6.02, 6.414], [4.563, 8.34, 8.048], [9.061, 1.745, 10.086], [1.916, 9.595, 5.165], [2.906, 2.005, 8.108], [0.292, 7.362, 5.04], [4.916, 7.954, 11.023], [10.02, 2.865, 10.822], [8.717, 0.44, 5.742], [3.476, 9.358, 5.615], [0.119, 4.393, 5.458], [10.071, 3.192, 6.452], [8.978, 3.554, 13.546], [9.642, 1.796, 5.74], [0.574, 0.648, 8.24], [3.268, 8.2, 11.527], [3.077, 0.463, 11.292], [7.093, 1.363, 11.628], [8.234, 5.179, 7.354], [7.583, 5.536, 8.835], [5.866, 0.78, 7.243], [8.009, 6.669, 23.639], [8.057, 8.518, 16.971], [6.26, 7.782, 23.348], [6.74, 9.695, 18.043], [8.008, 5.296, 25.111], [5.195, 7.436, 19.925], [2.761, 4.005, 24.739], [3.112, 6.841, 19.357], [4.511, 5.296, 25.11], [7.942, 1.057, 21.351], [9.76, 9.255, 24.735], [4.42, 1.304, 17.809], [2.762, 10.51, 23.153], [6.805, 8.825, 19.94], [9.704, 7.127, 20.921], [11.582, 6.87, 21.543], [4.509, 6.669, 23.637], [4.509, 10.546, 25.111], [11.51, 1.422, 23.635], [11.51, 5.298, 25.112], [4.51, 2.855, 25.166], [8.01, 8.105, 25.164], [2.884, 10.572, 20.94], [2.761, 5.26, 23.156], [9.669, 8.657, 18.239], [11.32, 8.614, 17.171], [9.595, 6.81, 18.949], [4.965, 8.568, 18.075], [5.882, 0.805, 19.167], [9.758, 5.26, 23.156], [9.76, 4.005, 24.739], [8.706, 10.487, 18.579], [11.51, 2.857, 25.163], [4.509, 8.105, 25.162], [6.26, 2.534, 23.349], [11.51, 8.108, 25.163], [4.558, 1.211, 21.535], [9.873, 9.062, 20.334], [5.506, 5.825, 18.699], [9.758, 10.51, 23.151], [2.123, 9.384, 19.54], [11.586, 4.318, 20.913], [3.187, 6.593, 16.794], [3.039, 1.446, 19.341], [9.759, 7.784, 23.348], [4.521, 6.431, 21.514], [4.461, 9.203, 20.919], [6.088, 10.468, 21.074], [5.992, 10.923, 16.614], [7.968, 6.663, 21.531], [1.608, 2.98, 19.654], [8.009, 1.419, 23.639], [3.216, 10.368, 16.997], [3.466, 4.186, 19.924], [11.509, 10.548, 25.105], [2.761, 9.255, 24.735], [6.259, 10.507, 23.154], [2.761, 2.537, 23.348], [9.72, 0.579, 20.577], [2.628, 5.646, 21.07], [6.261, 5.258, 23.154], [8.011, 2.855, 25.165], [8.01, 10.546, 25.11], [6.26, 9.253, 24.738], [10.33, 2.011, 19.29], [9.76, 2.536, 23.348], [4.509, 1.419, 23.64], [3.672, 5.006, 18.067], [2.759, 7.785, 23.347], [2.785, 8.467, 17.933], [11.509, 6.67, 23.64], [6.261, 4.004, 24.737], [8.814, 9.906, 11.585], [4.527, 3.228, 17.282], [7.987, 2.817, 17.821], [11.588, 1.098, 21.391], [10.876, 5.717, 16.342], [6.419, 3.946, 20.822], [11.295, 1.257, 16.603], [2.204, 5.729, 9.998], [1.801, 3.962, 17.915], [6.613, 6.105, 16.251], [8.049, 10.533, 14.679], [4.348, 8.986, 14.836]]}, "run_times": ["melt and quench of 2 cells with the learned potential PET-MAD, 64 runs (156 atoms): 2,062 to 5,764 s each on 4 vCPUs (AMD EPYC, Intel Xeon).", "r²SCAN relaxation, 125 runs (156 atoms): 145 to 1,074 s each on 16 vCPUs (AMD EPYC, Intel Xeon).", "HSE06 single point, 4 runs (156 atoms): 440 to 993 s each on 16 vCPUs (AMD EPYC, Intel Xeon)."]}